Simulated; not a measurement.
{"step": "CCCC* → 2 C2*", "face": "NiAl(110)", "about": "Part of a survey of atoms and small clusters of C, B, Si and P, some with N or O, which a precursor or co-reactant might leave in the thermal atomic layer deposition of NiAl on itself. The slab was cut from the crystal at rev-vdW-DF2's lattice (a = 2.881 Å), and is 6.2 Å thick, with its lowest 50% of atoms held and Al and Ni outermost. In rev-vdW-DF2 it had the lowest surface energy of 8 endings of 5 low-index faces that aren't polar, each in its smallest cell, at chemical potentials midway between those of the film's equilibria with its two neighbouring solids. In rev-vdW-DF2's tests of this slab with Cl, CO and an adatom, a finer k-mesh than the energies' moved an energy of adsorption by up to 0.02 eV (1.2%), a wider cell (where the site was the same) by 0.01 eV (1.1%), and more held layers by 0.04 eV (2.9%), where the percentages are of those energies' mean size.", "method": "Plane-wave PAW DFT in our DFT code. rev-vdW-DF2 made the structures and vibrations, from starts that learned potentials proposed, and r²SCAN+rVV10, optB88-vdW and RPBE are single points on those structures. optB88-vdW is close kin to rev-vdW-DF2, so their agreement shows little, and RPBE has no dispersion, so it binds large fragments too weakly. A star marks what is adsorbed. Each fragment is alone in its cell on a clean face, where a film that grows is crowded and rough. Energies are electronic, with no zero-point energy unless they say so. The slab is Al32Ni32, with its lowest 32 atoms held, in a cell of 0.94 nm² by 20 Å, with a dipole correction. Its k-mesh is 2×2 shifted for structures and 3×3 for energies, which are extrapolated from a Gaussian smearing of 0.2 eV. Each energy had a search for lower electronic states. rev-vdW-DF2's also tested for a magnet, and the other methods have spin only where it found one. Wavenumbers are with the slab held still, so by the reduced mass the stretch of a bond to one of its atoms is too low, by up to about half where that atom is much the lighter. Reactants and products are each at their lowest found, and apart, from runs that aren't among those timed here. Atoms count as bonded within 1.22 times the sum of their covalent radii plus 0.1 Å, and hollows of different stacking aren't told apart.", "search": "The learned potential PET-MAD began 18 scans and 40 guesses with the bonds half made, and refined the lowest, which it also tried at 24 other places. Another learned potential climbed from 32 copies of the lowest tops. DFT tried 2 of the lowest paths, and a lower one may exist. Moves between sites and conformers are taken to be faster than the step. One calculator jumped between all these structures, which is the likely cause of any warning on its trajectory's energy.", "known_errors": ["Against 15 barriers of small molecules on Ru, Rh, Ir and NiAl, derived from measurements (three are those of functionals that match molecular beams, one of them RPBE), the mean absolute error was 0.41 eV (46% of the mean size) in rev-vdW-DF2, 0.50 (55%) in r²SCAN+rVV10, 0.35 (39%) in optB88-vdW and 0.16 (18%) in RPBE. On average rev-vdW-DF2 put the 7 from the gas 0.56 eV (77%) too low, the 5 splittings on the surface 0.29 eV (31%) too low and the 3 recombinations 0.28 eV (22%) too high. In rev-vdW-DF2, 29 differences between them of over 0.2 eV (0.87 on average) were 58% off, and 86% had the right sign. So rev-vdW-DF2 missed our pass mark (0.2 eV and 25%, with differences under 50% off and 85% right in sign). RPBE met it. Trends between faces are barely tested. No measured case had a halogen, a precursor or a large ligand, or was on Mo or a silicide.", "No measured case had B, Si, P, a bare cluster or a C–C scission, and the error in an energy of formation grows with each atom.", "A random 162 steps were searched again on PET-MAD alone, about three times as hard and from another seed. In rev-vdW-DF2 its top was over 0.1 eV lower (about 14% of a typical barrier) in 24, and that much higher in 11. Only 10 of the lower ones were converged saddles that lead to the products, and those were at most 0.5 eV lower.", "As a test of the program alone, VASP made r²SCAN+rVV10 single points on the same structures for 1099 steps of smaller fragments without spin. Its barriers differed from our DFT code's by a mean 0.004 eV (0.6% of their mean size), and by at most 0.03."], "outcome": "The top is a saddle that was converged on DFT's forces, with a negative curvature along its mode. DFT relaxations from its two sides gave the structures before and after it. Those could stop at 0.05 eV/Å, so either may be a shelf and no true minimum.", "top_above_the_reactants_eV": {"rev-vdW-DF2": 0.64, "r²SCAN+rVV10": 0.72, "optB88-vdW": 0.62, "RPBE": 0.8, "range": "0.18 eV, 26% of their mean size (0.10 eV without RPBE)"}, "reaction_energy_eV": {"rev-vdW-DF2": -0.64, "r²SCAN+rVV10": -0.77, "optB88-vdW": -0.71, "RPBE": -0.49, "range": "0.28 eV, 43% of their mean size (0.13 eV without RPBE)", "signs": "agree"}, "rates": {"about": "By transition-state theory, at kT/h over the highest in free energy of the top and the two sides, with no tunnelling, diffusion or count of equivalent paths. Where two fragments meet, a constant is per site, and is to be multiplied by both coverages. The adsorbate's atoms vibrate harmonically on a rigid slab, with imaginary modes and those under 50 cm⁻¹ raised to that, which understates the entropy of what is loosely bound.", "°C": [200, 300, 400], "forward": {"rev-vdW-DF2_zero_point_change_to_the_top_eV": -0.03, "rev-vdW-DF2_prefactor_over_the_top_at_300_°C_per_s": "2.5e+12", "log10_rate_constant_per_s": {"rev-vdW-DF2": [5.9, 7.0, 7.8], "r²SCAN+rVV10": [5.1, 6.4, 7.3], "optB88-vdW": [6.2, 7.2, 8.0], "RPBE": [4.2, 5.7, 6.7], "range": [2.0, 1.5, 1.3], "range_without_RPBE": [1.1, 0.8, 0.7]}}, "backward": {"rev-vdW-DF2_zero_point_change_to_the_top_eV": -0.03, "rev-vdW-DF2_prefactor_over_the_top_at_300_°C_per_s": "4.2e+12", "log10_rate_constant_per_s": {"rev-vdW-DF2": [-0.7, 1.6, 3.3], "r²SCAN+rVV10": [-2.9, -0.2, 1.7], "optB88-vdW": [-1.2, 1.2, 2.9], "RPBE": [-0.9, 1.5, 3.1], "range": [2.2, 1.8, 1.6], "range_without_RPBE": [2.2, 1.8, 1.6]}}}, "in_rev-vdW-DF2": {"apart": {"CCCC*": "C to 2 Al and 1 Ni (×2); C to 1 Al and 1 Ni (×2)", "C2*": "C to 1 Al and 2 Ni (×2)"}, "along_the_path": {"before": {"eV_against_the_top_on_the_structures_mesh": -0.37, "parting_C2–C3_Å": 1.49, "bonded": "C to 1 Al and 2 Ni; C to 1 Al and 1 Ni (×2); C to 2 Al and 2 Ni"}, "top": {"eV_against_the_top_on_the_structures_mesh": 0.0, "parting_C2–C3_Å": 1.95, "bonded": "C to 1 Al and 2 Ni (×2); C to 1 Al and 1 Ni (×2)"}, "after": {"eV_against_the_top_on_the_structures_mesh": -1.09, "parting_C2–C3_Å": 3.17, "bonded": "C to 1 Al and 2 Ni (×4)"}}, "at_the_top": {"bonds_to_the_slab_Å": {"C1–Al(s)": [1.95], "C1–Ni(s)": [2.0, 2.13], "C2–Al(s)": [2.02], "C2–Ni(s)": [2.03], "C3–Al(s)": [1.99], "C3–Ni(s)": [2.07], "C4–Al(s)": [1.96], "C4–Ni(s)": [1.98, 2.12]}, "own_bonds_Å": {"C1–C2": 1.34, "C3–C4": 1.33}, "bader_charge_e": -3.14, "bader_charges_e": {"C1": -0.87, "C2": -0.69, "C3": -0.67, "C4": -0.92}, "work_function_eV": {"clean": 4.89, "with_it": 5.18}, "d_band_centre_of_the_bonded_atoms_when_clean_eV": -1.53, "largest_move_of_a_slab_atom_Å": 0.3, "wavenumbers_cm-1": "441i 239 341 390 407 421 443 465 492 573 1396 1443", "structure_Å": "C1 0.00 0.00 1.24; C2 -0.72 1.12 1.38; C3 0.34 2.74 1.30; C4 1.62 2.62 0.95; Al(s) 1.43 -0.84 0.22; Ni(s) 0.40 1.42 -0.29; Ni(s) -1.27 -0.70 -0.15; Al(s) -2.21 1.75 0.18; Al(s) -0.50 4.09 0.11; Al(s) 3.04 1.60 0.07; Ni(s) 2.26 4.20 -0.05"}}, "run_times": ["a search for a fragment's poses with the learned potential PET-MAD (68 atoms): 208 s on 16 vCPUs (AMD EPYC).", "a search for a step's saddles with the learned potential PET-MAD (68 atoms): 374 s on 16 vCPUs (AMD EPYC).", "rev-vdW-DF2 search for a saddle and its ends in our DFT code, with the learned potential PET-MAD choosing the steps (68 atoms): 271 s on 16 vCPUs (AMD EPYC).", "rev-vdW-DF2 relaxation of a slab in our DFT code (64 atoms): 23 s on 16 vCPUs (AMD EPYC).", "rev-vdW-DF2 single point on a slab in our DFT code, with a search for lower electronic states, 3 runs (64 to 68 atoms): 11 to 550 s each on 16 vCPUs (AMD EPYC, Intel Xeon).", "r²SCAN+rVV10 single point on a slab in our DFT code, with a search for lower electronic states, 2 runs (64 to 68 atoms): 55 to 71 s each on 16 vCPUs (AMD EPYC).", "optB88-vdW single point on a slab in our DFT code, with a search for lower electronic states, 2 runs (64 to 68 atoms): 19 to 26 s each on 16 vCPUs (AMD EPYC).", "RPBE single point on a slab in our DFT code, with a search for lower electronic states, 2 runs (64 to 68 atoms): 16 to 23 s each on 16 vCPUs (AMD EPYC).", "searches for saddles and their ends with a learned potential, and not DFT (68 atoms): 19 s on one shared H100.", "rev-vdW-DF2 force constants of an adsorbate by finite differences in our DFT code (68 atoms): 430 s on 16 vCPUs (Intel Xeon)."]}